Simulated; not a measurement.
{"material": "Cu(111) on RuO₂(101) (rutile structure)", "family": "metal films on metallic oxides", "design": {"metal": "Cu(111)", "substrate": "RuO2(101)"}, "interface": "Cu(111) on RuO₂(101) (rutile structure)", "metal_structure": "fcc", "model": "A clean film on a clean face, at 0 K. It is strained to a common cell with at least six of its atoms to a layer, and never to a smaller one or a multiple of that, even where the two lattices match, so it usually meets the face at many different sites. The work of adhesion is the work to part them, or twice the metal's surface energy if that is less. The contact angle follows from it by the Young–Dupré equation.", "method": "r²SCAN+rVV10 with PAW at 450 eV, in the DFT code. The learned potential PET-MAD searched for the face's reconstruction and the film's placing, and DFT relaxed the lowest that it found, with the ceramic's lower half held and the film's outer layers rigid. There is no dipole correction. Each material's crystal and surface energy, and an insulator's band edges, were calculated once beforehand, and aren't among this design's timed runs.", "check_against_measurements": {"summary": "No measurement of wetting was found for these crystals, so the values are unchecked. On insulating oxides and halides, the same method's changes were 0.73 J/m² off, against 0.84 for predicting none.", "properties": {}}, "known_limit": "There is no Hubbard U, and no spin unless the metal is a magnet, so the oxide's metal ions at the cut face may be poorly described.", "work_of_adhesion_J_per_m2": 1.99, "work_to_part_J_per_m2": 1.99, "work_to_part_before_sides_relax_J_per_m2": 2.64, "work_to_part_by_PET_MAD_J_per_m2": 1.52, "given_back_as_sides_relax_J_per_m2": {"film": 0.13, "ceramic": 0.52}, "contact_angle_degrees": 86, "metal_surface_energy_J_per_m2": 1.85, "ceramic_surface_energy_mean_of_both_faces_J_per_m2": 1.82, "first_layer_above_highest_ceramic_atom_angstrom": 1.62, "first_layer_to_nearest_ceramic_atom": {"Cu–O": {"least_angstrom": 1.95, "mean_angstrom": 2.14, "film_atoms": 9, "film_atoms_near_the_least": 8, "near_means_within_angstrom": 0.35}, "Cu–Ru": {"least_angstrom": 2.61, "mean_angstrom": 2.78, "film_atoms": 9, "film_atoms_near_the_least": 8, "near_means_within_angstrom": 0.35}}, "in_the_top_angstrom_of_a_cell_of_the_bare_face": "2 O and 2 Ru", "area_angstrom2": 48.6, "film_principal_strains": [0.0573, -0.0699], "angle_as_laid_between_film_shortest_in_plane_bond_and_face_shortest_repeat_degrees": 13.7, "k_mesh": [4, 4, 1], "crystals": ["RuO₂ is indexed in P42/mnm, with a = 4.467 Å, c = 3.104 Å, as DFT relaxed it. It started from the Crystallography Open Database's entry 9007541, which PET-MAD relaxed first."], "structure_relaxed_by_PET_MAD": {"cell_angstrom": [[-5.439, 4.467, 0.0], [-5.439, -4.467, 0.0], [0.0, 0.0, 27.978]], "elements": ["O", "O", "O", "O", "Ru", "Ru", "Ru", "Ru", "O", "O", "O", "O", "O", "O", "O", "O", "Ru", "Ru", "Ru", "Ru", "O", "O", "O", "O", "O", "O", "O", "O", "Ru", "Ru", "Ru", "Ru", "O", "O", "O", "O", "O", "O", "O", "O", "Ru", "Ru", "Ru", "Ru", "O", "O", "O", "O", "Cu", "Cu", "Cu", "Cu", "Cu", "Cu", "Cu", "Cu", "Cu", "Cu", "Cu", "Cu", "Cu", "Cu", "Cu", "Cu", "Cu", "Cu", "Cu", "Cu", "Cu", "Cu", "Cu", "Cu", "Cu", "Cu", "Cu", "Cu", "Cu", "Cu", "Cu", "Cu", "Cu", "Cu", "Cu", "Cu"], "positions_angstrom": [[-4.715, 3.171, 5.501], [-4.715, -1.296, 5.501], [-7.435, -0.942, 5.5], [-1.996, -0.942, 5.5], [-3.49, -0.119, 6.234], [-8.929, -0.119, 6.234], [-6.209, -2.117, 6.234], [-6.209, 2.35, 6.234], [-2.409, 1.334, 6.985], [-7.848, 1.334, 6.985], [-5.129, 0.897, 6.985], [-5.129, -3.57, 6.985], [-6.439, -1.361, 7.987], [-6.439, 3.106, 7.987], [-9.158, -0.874, 7.987], [-3.719, -0.874, 7.987], [-5.311, 0.017, 8.744], [-10.75, 0.017, 8.744], [-8.031, -2.252, 8.743], [-8.031, 2.215, 8.743], [-4.193, 1.364, 9.532], [-4.193, -3.103, 9.532], [-1.473, 0.869, 9.532], [-6.912, 0.869, 9.532], [-8.201, -1.381, 10.523], [-2.762, -1.383, 10.526], [-5.483, -0.854, 10.523], [-5.482, 3.612, 10.525], [-1.648, -0.002, 11.317], [-7.088, 0.004, 11.313], [-4.363, 2.231, 11.318], [-4.368, -2.236, 11.316], [-5.97, -3.082, 12.078], [-5.968, 1.383, 12.083], [-3.252, 0.842, 12.084], [-8.686, 0.855, 12.08], [-4.523, 3.084, 13.088], [-4.545, -1.39, 13.089], [-7.263, -0.848, 13.076], [-1.815, -0.847, 13.095], [-3.446, -0.024, 13.86], [-8.858, -0.009, 13.875], [-6.168, -2.216, 13.856], [-6.138, 2.262, 13.863], [-2.302, 1.378, 14.644], [-7.734, 1.417, 14.652], [-5.065, 0.797, 14.637], [-5.043, -3.652, 14.633], [-8.432, 0.688, 16.363], [-11.466, 4.106, 16.049], [-9.155, 3.26, 16.423], [-10.403, -0.708, 16.033], [-13.436, 2.778, 16.053], [-10.894, 1.735, 16.332], [-12.253, -2.096, 16.418], [-15.329, 1.366, 16.42], [-12.843, 0.296, 16.275], [-9.51, 1.779, 18.393], [-7.086, 0.787, 18.384], [-10.166, 4.304, 18.391], [-11.337, 0.306, 18.315], [-8.918, -0.71, 18.267], [-11.954, 2.797, 18.244], [-13.174, -1.132, 18.422], [-10.766, -2.123, 18.407], [-13.776, 1.326, 18.359], [-10.502, 2.841, 20.422], [-8.084, 1.848, 20.422], [-5.667, 0.856, 20.422], [-12.315, 1.352, 20.422], [-9.897, 0.359, 20.422], [-7.48, -0.633, 20.422], [-14.128, -0.137, 20.422], [-11.71, -1.13, 20.422], [-9.293, -2.122, 20.422], [-8.487, 0.525, 22.478], [-11.509, 3.999, 22.478], [-9.092, 3.006, 22.478], [-10.3, -0.964, 22.478], [-13.322, 2.51, 22.478], [-10.905, 1.517, 22.478], [-12.113, -2.453, 22.478], [-15.135, 1.021, 22.478], [-12.718, 0.028, 22.478]]}, "structure_relaxed_by_DFT": {"cell_angstrom": [[-5.439, 4.467, 0.0], [-5.439, -4.467, 0.0], [0.0, 0.0, 27.978]], "elements": ["O", "O", "O", "O", "Ru", "Ru", "Ru", "Ru", "O", "O", "O", "O", "O", "O", "O", "O", "Ru", "Ru", "Ru", "Ru", "O", "O", "O", "O", "O", "O", "O", "O", "Ru", "Ru", "Ru", "Ru", "O", "O", "O", "O", "O", "O", "O", "O", "Ru", "Ru", "Ru", "Ru", "O", "O", "O", "O", "Cu", "Cu", "Cu", "Cu", "Cu", "Cu", "Cu", "Cu", "Cu", "Cu", "Cu", "Cu", "Cu", "Cu", "Cu", "Cu", "Cu", "Cu", "Cu", "Cu", "Cu", "Cu", "Cu", "Cu", "Cu", "Cu", "Cu", "Cu", "Cu", "Cu", "Cu", "Cu", "Cu", "Cu", "Cu", "Cu"], "positions_angstrom": [[-4.715, 3.171, 5.501], [-4.715, -1.296, 5.501], [-7.435, -0.942, 5.5], [-1.996, -0.942, 5.5], [-3.49, -0.119, 6.234], [-8.929, -0.119, 6.234], [-6.209, -2.117, 6.234], [-6.209, 2.35, 6.234], [-2.409, 1.334, 6.985], [-7.848, 1.334, 6.985], [-5.129, 0.897, 6.985], [-5.129, -3.57, 6.985], [-6.439, -1.361, 7.987], [-6.439, 3.106, 7.987], [-9.158, -0.874, 7.987], [-3.719, -0.874, 7.987], [-5.311, 0.017, 8.744], [-10.75, 0.017, 8.744], [-8.031, -2.252, 8.743], [-8.031, 2.215, 8.743], [-4.193, 1.364, 9.532], [-4.193, -3.103, 9.532], [-1.473, 0.869, 9.532], [-6.912, 0.869, 9.532], [-8.192, -1.375, 10.523], [-2.754, -1.375, 10.525], [-5.474, -0.859, 10.524], [-5.472, 3.607, 10.525], [-1.648, -0.003, 11.318], [-7.088, 0.003, 11.31], [-4.364, 2.232, 11.308], [-4.367, -2.234, 11.312], [-5.972, -3.088, 12.068], [-5.975, 1.381, 12.067], [-3.255, 0.845, 12.07], [-8.69, 0.862, 12.071], [-4.538, 3.082, 13.07], [-4.555, -1.392, 13.083], [-7.277, -0.847, 13.071], [-1.824, -0.839, 13.094], [-3.461, -0.035, 13.854], [-8.879, -0.019, 13.858], [-6.182, -2.203, 13.843], [-6.142, 2.272, 13.844], [-2.328, 1.383, 14.614], [-7.753, 1.413, 14.608], [-5.088, 0.798, 14.594], [-5.064, -3.644, 14.603], [-8.442, 0.711, 16.324], [-11.485, 4.112, 16.048], [-9.15, 3.274, 16.336], [-10.39, -0.696, 16.076], [-13.443, 2.783, 16.045], [-10.894, 1.747, 16.304], [-12.26, -2.084, 16.37], [-15.329, 1.357, 16.347], [-12.823, 0.308, 16.24], [-9.497, 1.786, 18.325], [-7.064, 0.791, 18.306], [-10.16, 4.3, 18.315], [-11.342, 0.324, 18.276], [-8.913, -0.69, 18.229], [-11.956, 2.801, 18.212], [-13.178, -1.123, 18.35], [-10.756, -2.11, 18.33], [-13.785, 1.333, 18.288], [-10.484, 2.835, 20.344], [-8.067, 1.843, 20.344], [-5.649, 0.85, 20.344], [-12.297, 1.346, 20.344], [-9.88, 0.354, 20.344], [-7.462, -0.639, 20.344], [-14.11, -0.143, 20.344], [-11.693, -1.135, 20.344], [-9.276, -2.128, 20.344], [-8.47, 0.519, 22.4], [-11.492, 3.993, 22.4], [-9.074, 3.001, 22.4], [-10.283, -0.97, 22.4], [-13.305, 2.504, 22.4], [-10.887, 1.512, 22.4], [-12.096, -2.459, 22.4], [-15.118, 1.015, 22.4], [-12.7, 0.023, 22.4]]}, "run_times": ["search of a film's placings with PET-MAD (84 atoms): 59 s on 16 vCPUs (Intel Xeon).", "r²SCAN+rVV10 relaxation of a slab, 5 runs (36 to 84 atoms): 24 to 191 s each on 16 vCPUs (AMD EPYC)."]}